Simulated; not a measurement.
{"formula": "TlCo2Se2", "space_group": "I4/mmm", "property": "electric field gradients and quadrupole couplings", "method": {"name": "r²SCAN", "program": "dft", "known_error": "In our tests on 74 crystals, none a known magnet or with a U, 83 quadrupole couplings lay typically 10% from the measured ones, but small ones can be far off, and in four salts with nearly degenerate d orbitals Fe's Mössbauer splittings were mostly 1.6 to 3 times too large."}, "notes": ["The gradients are for atoms at rest. Vzz is the tensor's principal value of largest size. A coupling is the size of eQVzz/h, for the isotope's tabulated quadrupole moment Q (Stone, IAEA, INDC(NDS)-0833, 2021).", "Spin–orbit coupling is left out, which can move the gradients at and beside Tl. In our tests it moved some heavy elements' by next to nothing, and Bi's in Bi₂Se₃ by over half.", "We haven't compared a gradient at Tl with measurement, so the known error doesn't cover it.", "The remaining notes are on the crystal's structure and ground state.", "r²SCAN's large moments can open a gap in a chalcogenide or pnictide of Fe, Co or Ni that is really a metal, as FeSe is, though a real gap may also be over twice as wide.", "r²SCAN can choose the wrong magnetic order, or give one to a crystal that really has none.", "r²SCAN puts the magnetic metals Cr, Fe and Co too low in energy beside many of their compounds, so this crystal's energy above the hull may be too high."], "caution": "The crystal's structure or ground state is in some doubt; see the notes after the results.", "values": {"sites": {"Tl": {"Vzz_1e21_V_per_m2": -4.35, "asymmetry": 0.52}, "Co": {"Vzz_1e21_V_per_m2": 8.75, "asymmetry": 0.35, "Vzz_axis": "at 72° to its shortest bond (to Se)", "isotope": "59Co", "quadrupole_coupling_size_MHz": 88.8, "highest_NQR_line_MHz": 18.8}, "Se": {"Vzz_1e21_V_per_m2": 7.26, "asymmetry": 0.77}}}, "structure": {"cell": {"a": 3.776, "c": 14.705}, "sites": [["Tl", "2a", 0, 0, 0], ["Co", "4d", 0, 0.5, 0.25], ["Se", "4e", 0, 0, 0.3539]], "relaxed_in": "r²SCAN", "starting_structure": "a measured one from the Crystallography Open Database"}, "ground_state": {"method": "r²SCAN", "program": "dft", "energy_above_hull_meV_per_atom": 46, "magnetic_order": "antiferromagnetic"}, "notes_on_the_results": {"notes": ["By Löwdin's projections, Co's d orbitals hold 7.74 electrons, and dxy + dx²−y² − (dxz + dyz)/2 − dz² is +0.30, with z along the axis of Vzz. These counts move charge from anions to cations, so they compare only between sites with like neighbours, and to about 0.03 electron. A positive imbalance makes Vzz more positive, but uneven p orbitals, which aren't counted, often outweigh it.", "The gradients are those of the magnetic state, whose order, uneven filling of the orbitals or slight distortion can give a site a gradient or an asymmetry that the structure's symmetry forbids. Where it makes a site's atoms differ, the largest is given. Vzz runs from −4.35 to −2.85 at Tl and from +3.32 to +7.26 at Se. An NQR line leaves out the hyperfine field of that order, which would split it.", "The remaining notes are on the crystal's structure and ground state.", "Its volume ends 6% larger and its cell's c ends 9% longer than in the measured structure from which it began, which is beyond the usual error.", "In its magnetic order, a distortion shifts atoms by up to 0.08 Å, which is averaged out in the structure that is given."]}, "run_times": {"this_property": ["r²SCAN single point with electric field gradients (20 atoms, 288 k-points, spin-polarised): 70 s on 16 vCPUs (AMD EPYC).", "r²SCAN single point (20 atoms, 288 k-points, spin-polarised): 81 s on 16 vCPUs (AMD EPYC).", "Together these used 40 vCPU-minutes."]}}